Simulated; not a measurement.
{"series": "Single impacts of O at 5 eV on amorphous SiO₂, along the normal, aimed at a point 0.1 Å from the highest atom of the first element in the host's formula", "what_changes": "the surface's ending or coverage, and with it the atoms at the aim", "about": "These values are gathered from the members' own records, and the series may have further members that aren't given here. A pair of members is compared in the methods that have both. The methods disagree on it if two put it in opposite orders, each by more than any stated margin, and it's otherwise too close to tell if one is within that margin. Signs are counted likewise. A percentage is null where the mean size is within the margin. Agreement between methods doesn't show that they're right.", "quantities": [{"quantity": "the share of its energy that the projectile takes away, in %", "methods_and_checks": ["Each value is from one trajectory of a neutral atom into a slab at rest, by Born–Oppenheimer dynamics in VASP in the functional that is named. It hasn't been checked against measurements. The periodic cells are small, which can change what leaves and the damage. Such cells were tested against much larger ones with Ar, on a learned potential. Where either cell lost an atom off its top, both lost as many in about 70%. The counts of broken bonds differed by 28% of their mean. Bonds are judged by distance."], "members": [{"member": "a rearranged form of amorphous SiO₂ with F", "note": "In r²SCAN: The O stays, and once relaxed lies 0.4 Å above the host's top, bonded to 1 Si and 1 O (1.45 to 1.66 Å). Nothing leaves within 233 fs. Once relaxed, atoms of the slab that have moved by over 1 Å: none. The furthest move is 0.93 Å. Bonds between its remaining atoms that are broken: 1 Si–O. New ones: none. Its own record lists a doubt.", "r²SCAN": 0.0}, {"member": "amorphous SiO₂ with 1.4 free OH per nm²", "note": "In r²SCAN: The O is reflected, and keeps 0.44 eV (8.8% of its energy). Nothing else leaves within 170 fs. No bond is left broken or new. Its own record lists a doubt."}]}, {"quantity": "the projectile's greatest depth beneath the top layer of Si atoms, in Å", "methods_and_checks": ["Each value is from one trajectory of a neutral atom into a slab at rest, by Born–Oppenheimer dynamics in VASP in the functional that is named. It hasn't been checked against measurements. That layer's height is the one above which the slab at rest has about one such atom per 30 Å²."], "members": [{"member": "a rearranged form of amorphous SiO₂ with F", "note": "Its highest Si, which is bonded to 3 O and 1 F, lies 1.1 Å above that layer, and its highest atom of any kind 2.3 Å. Its own record lists a doubt.", "r²SCAN": -1.58}, {"member": "amorphous SiO₂ with 1.4 free OH per nm²", "note": "Its highest Si, which is bonded to 4 O, lies 0.7 Å above that layer, and its highest atom of any kind 1.8 Å. Its own record lists a doubt.", "r²SCAN": -2.15}]}, {"quantity": "the greatest kinetic energy of any of the slab's atoms, in eV", "methods_and_checks": ["Each value is from one trajectory of a neutral atom into a slab at rest, by Born–Oppenheimer dynamics in VASP in the functional that is named. It hasn't been checked against measurements."], "members": [{"member": "a rearranged form of amorphous SiO₂ with F", "note": "Its own record lists a doubt.", "r²SCAN": 1.65}, {"member": "amorphous SiO₂ with 1.4 free OH per nm²", "note": "Its own record lists a doubt.", "r²SCAN": 1.28}]}, {"quantity": "the potential energy at the step with the greatest force on the projectile, in eV", "methods_and_checks": ["Single points in VASP on structures from one r²SCAN trajectory for each member, counted from the slab at rest and the projectile far away. All the methods share those structures, and what an impact leaves is partly chance, so their agreement doesn't make a jump between members a trend. No such energy has been checked against a measurement."], "members": [{"member": "a rearranged form of amorphous SiO₂ with F", "note": "Its own record lists a doubt.", "r²SCAN": 1.76, "r²SCAN+rVV10": 1.71, "PBEsol": 1.34, "RPBE": 1.8}, {"member": "amorphous SiO₂ with 1.4 free OH per nm²", "note": "Its own record lists a doubt.", "r²SCAN": 2.55, "r²SCAN+rVV10": 2.48, "PBEsol": 1.94, "RPBE": 2.8}], "agreement": {"margin": 0.2, "all methods": {"on_each_member's_sign": {"agree": 2, "disagree": 0}, "on_each_pair's_order": {"agree": 1, "disagree": 0}}, "r²SCAN+rVV10 against r²SCAN": {"on_each_member's_sign": {"agree": 2, "disagree": 0}, "on_each_pair's_order": {"agree": 1, "disagree": 0}, "mean_difference": -0.06, "mean_absolute_difference_as_percent_of_the_mean_size": 2.8, "mean_absolute_difference_in_changes_between_members_as_percent_of_their_mean_size": 2.5}, "PBEsol against r²SCAN": {"on_each_member's_sign": {"agree": 2, "disagree": 0}, "on_each_pair's_order": {"agree": 1, "disagree": 0}, "mean_difference": -0.515, "mean_absolute_difference_as_percent_of_the_mean_size": 23.9, "mean_absolute_difference_in_changes_between_members_as_percent_of_their_mean_size": 24.1}, "RPBE against r²SCAN": {"on_each_member's_sign": {"agree": 2, "disagree": 0}, "on_each_pair's_order": {"agree": 1, "disagree": 0}, "mean_difference": 0.145, "mean_absolute_difference_as_percent_of_the_mean_size": 6.7, "mean_absolute_difference_in_changes_between_members_as_percent_of_their_mean_size": 26.6}}}]}